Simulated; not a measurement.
{"formula": "Ag3GaAl2", "space_group": "P2_1/m", "property": "electric field gradients and quadrupole couplings", "method": {"name": "r²SCAN", "program": "dft", "known_error": "In our tests on 74 crystals, 83 quadrupole couplings of various elements lay typically 10% from the measured ones, and within 25% four times in five, though small ones can be far off."}, "notes": ["The gradients are for atoms at rest. Vzz is the tensor's principal value of largest size. A coupling is the size of eQVzz/h, for the isotope's tabulated quadrupole moment Q (Stone, IAEA, INDC(NDS)-0833, 2021). A site's number counts its element's sites in the structure's order."], "caution": "Some of these results are doubtful; see the notes after them.", "values": {"sites": {"Ag1": {"Vzz_1e21_V_per_m2": 1.53, "asymmetry": 0.87}, "Ag2": {"Vzz_1e21_V_per_m2": 1.89, "asymmetry": 0.4}, "Ag3": {"Vzz_1e21_V_per_m2": 2.77, "asymmetry": 0.45}, "Ga": {"Vzz_1e21_V_per_m2": 3.55, "asymmetry": 0.8, "isotope": "69Ga", "quadrupole_coupling_size_MHz": 14.7, "highest_NQR_line_MHz": 8.08}, "Al1": {"Vzz_1e21_V_per_m2": 1.35, "asymmetry": 0.96, "Vzz_axis": "along b", "isotope": "27Al", "quadrupole_coupling_size_MHz": 4.77, "highest_NQR_line_MHz": 1.27}, "Al2": {"Vzz_1e21_V_per_m2": -1.4, "asymmetry": 0.69, "Vzz_axis": "towards a neighbouring Ag", "isotope": "27Al", "quadrupole_coupling_size_MHz": 4.97, "highest_NQR_line_MHz": 1.38}}}, "structure": {"cell": {"a": 5.521, "b": 4.865, "c": 7.554, "beta": 100.47}, "sites": [["Ag", "2e", 0.0244, 0.25, 0.1162], ["Ag", "2e", 0.2078, 0.25, 0.7826], ["Ag", "2e", 0.3643, 0.25, 0.4469], ["Ga", "2e", 0.7051, 0.25, 0.7801], ["Al", "2e", 0.5263, 0.25, 0.1124], ["Al", "2e", 0.8627, 0.25, 0.4453]], "relaxed_in": "r²SCAN", "starting_structure": "a calculated one from the Alexandria database"}, "ground_state": {"method": "r²SCAN", "program": "dft", "energy_above_hull_meV_per_atom": 62, "magnetic_order": "none"}, "notes_on_the_results": {"notes": ["By Löwdin's projections, Al1's p orbital along the axis of Vzz holds 0.69 electrons, and the two across it 0.82 each on average; Al2's p orbital along the axis of Vzz holds 0.89 electrons, and the two across it 0.79 each on average. These counts move charge from anions to cations, so they compare only between sites with like neighbours, and to about 0.03 electron. In our tests an imbalance of under 0.2 electron followed the gradient poorly.", "At Ag1, Ag2, Ag3 and Ga, a coarser mesh of k-points may change the gradient by up to a quarter, or by 0.04 × 10²¹ V/m² where it is small.", "Where the asymmetry is near 1, Vzz's sign and axis say little.", "The remaining notes are on the crystal's structure and ground state.", "Another structure of this formula, one from Alexandria in space group Pmmn, lies 36 meV per atom below the crystal."]}, "run_times": {"this_property": ["r²SCAN single point with electric field gradients, 2 runs (12 atoms): 22 s (450 k-points) and 42 s (960 k-points) on 16 vCPUs (Intel Xeon).", "r²SCAN single point (12 atoms, 450 k-points): 26 s on 16 vCPUs (Intel Xeon).", "Together these used 24 vCPU-minutes."]}}